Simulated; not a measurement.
{"what": "The passage of one Xe atom from the gas through graphene with a six-atom hole (one ring).", "series": ["Gases through graphene with a six-atom hole (one ring) (the gas changes)", "Xe through openings in graphene (the opening changes)", "Xe through sheets with a six-atom hole (one ring) (the sheet changes)"], "method": "Plane-wave PAW DFT in VASP 6.6.1, with Gaussian smearing of 0.05 eV, and a correction of the energy for the cell's dipole. Structures, and every value that names no other method, are from r²SCAN+rVV10 on a shifted 2×2 k-mesh, at its own lattice constant. Structures, paths and vibrations are on quicker settings (450 eV, coarser grids and softer datasets), and the values under energies are single points at 500 eV. At each minimum and top the next lower total moment was tried too. So was the next higher, if the free guest and the empty sheet have that much, if moments were opposed, or if the gap for turning a spin was under 1.2 eV. Where a low-lying state had two or more unpaired electrons on separate atoms, one start with those opposed was tried as well. The values of HSE06+D3(BJ), rev-vdW-DF2, RPBE+D3(0) are single points at those structures, from r²SCAN+rVV10's lowest spin state and any of another total within 0.4 eV, and not their own minima or saddles. D3 is added by the library dftd3, with no three-body term. Each value under energies includes the change that r²SCAN+rVV10 gave on a shifted 4×4 k-mesh. The periodic cell is neutral, with one guest, and the sheet free-standing, with no substrate or field. Spin is collinear, with no spin–orbit coupling. Energies are static, with no zero-point or thermal terms, except where they say so.", "search": "The learned potential PET-MAD-S 1.6 proposed the structures. It relaxed the gas from 36 random places and turns within the sheet, each at a fixed height and within 3.0 Å of the defect's middle, and from ten above it. From 3 of the lowest of those in which the gas and the sheet stayed whole, it pulled the gas out to both sides, which gave 3 whole ways through. r²SCAN+rVV10 followed the lowest 2 unlike ones from end to end, by our own optimiser: each image was relaxed across the path, with a spring to its proposed place, and the saddles of any highest humps were then converged with no spring. A saddle's order was tested only in the gas's own vibrations. Minima were relaxed in r²SCAN+rVV10 with every atom free and the cell fixed. No way was tried on which the gas comes out in pieces or changes atoms with the sheet, and reactions weren't searched for, so a lower route or minimum may exist.", "lab_check": "This kind missed four of its five marks against measurements, in r²SCAN+rVV10, one of them only for want of two rates. The barriers out of bilayer silica's cage for Ar, Kr and Xe are 1% under, 11% over and 22% over those that we infer from release temperatures on Ru (Zhong et al., Adv. Funct. Mater. 29, 1806583), so their rise from Ar to Xe is 57% too steep. Ten wells on graphene are 19% deeper in all than values scaled from graphite's, and neon's twice as deep. Three wells' heights are within 4%. Of twelve measured limits on rates through perfect sheets, ten are met, and for two we have no rate. We found no measured barrier for a known vacancy, boundary or hole, so those are unchecked.", "known_errors": "The search can miss a lower path or minimum. Eight random cases were searched again, harder and from another seed: seven gave the same within 2 meV, and one a top 16% higher. In cells 1.8 times as large, three cases on graphene and h-BN had tops and wells within 7%. The other functionals are at the main one's lattice constant, so part of their spread is strain. In graphene and h-BN, RPBE gains about 0.8 eV for each Å by which the sheet's bonds lengthen in all, which can be most of a low barrier, and rev-vdW-DF2 a third of that. On the chalcogenides that turns the relaxations' noise into up to 0.01 eV, or all of helium's well. ", "definitions": "Energies count from the free, relaxed gas and the empty sheet, unless they say otherwise. The path runs from above the sheet to below it. A height is that of the gas's centre of mass over the sheet's middle plane, as that lies about the opening. A well is a minimum in which the gas is whole, and none of its atoms lies within 1.2 times their covalent radii's sum of one of the sheet's. A minimum that fails that test counts as bonded, but for a noble gas's. The energy that is simply called the well's is that of the lowest before the path's first hump, or where the faces are alike, of any deeper one after its last, whose mirror image would come first. One within the opening is any between the first and last humps, and can lie outside the sheet. The contacts are the shortest, and the tightest for the atoms' covalent radii, and needn't be whole shells. An element's widening is the mean move, away from the gas and within the sheet's plane, of its atom that is nearest to the gas and any up to 0.3 Å further.", "empty_sheet": {"cell": "C66", "lattice_constant_A": 2.456, "faces_are_alike": true, "widest_straight_channel_radius_to_the_nuclei_A": 2.92, "buckling_A": 0.0, "cell_moment_muB": 0, "largest_opposed_moments_in_the_atoms'_spheres_muB": {"r²SCAN+rVV10": [0.58, -0.58], "HSE06+D3(BJ)": [0.58, -0.58], "rev-vdW-DF2": [0.51, -0.51], "RPBE+D3(0)": [0.52, -0.52]}, "about": "It was relaxed from the lowest form that an earlier search, in our DFT code, had found from starts near the plain cut. One whose atoms have hopped to other sites could be lower.", "largest_move_as_the_opening_relaxed_A": 0.09}, "free_gas": {"moment_muB": 0}, "energies": {"top_over_the_free_gas_eV": {"r²SCAN+rVV10": 0.36, "HSE06+D3(BJ)": 0.32, "rev-vdW-DF2": 0.16, "RPBE+D3(0)": 0.48}, "well_over_the_free_gas_eV": {"r²SCAN+rVV10": -0.195, "HSE06+D3(BJ)": -0.242, "rev-vdW-DF2": -0.168, "RPBE+D3(0)": -0.153}, "top_over_the_well_eV": {"r²SCAN+rVV10": 0.56, "HSE06+D3(BJ)": 0.56, "rev-vdW-DF2": 0.32, "RPBE+D3(0)": 0.64}}, "agreement": {"top_over_the_free_gas": "The 4 functionals span 0.32 eV (89% of r²SCAN+rVV10's value), and agree on the sign.", "well_over_the_free_gas": "The 4 functionals span 0.089 eV (46% of r²SCAN+rVV10's value), and agree on the sign.", "note": "At the top the sheet's bonds are 0.08 Å shorter in all than when it is empty. By a fit across our cases, that alone raises RPBE+D3(0)'s value by about 0.1 eV, as the sheet isn't at its own lattice constant, so the spread here isn't that of the fully relaxed methods."}, "the_gas's_vibrations_per_cm": {"about": "Harmonic, with the sheet held still, and negative where imaginary. Those under about 100 are within the noise.", "at_the_top": [81, 82], "along_the_path": -33}, "what_zero_point_energy_would_add_to_the_top_eV": 0.01, "rates": {"about": "Passages a second through one opening, from the gas at 1 bar, by harmonic transition-state theory with no tunnelling: the prefactor times exp(−top/kT). The prefactor has the ideal gas's free energy, and its vibrations and zero-point energy, free and at the top, with the sheet held still and soft or imaginary modes taken as at least 50 cm⁻¹. It counts one saddle, however many alike there are, and assumes that the opening is empty, so it's rough, by a factor of ten or more. A method whose rate would exceed that at which the gas arrives at the channel is left out.", "at_25_C": {"the_gas's_entropy_J_per_mol_K": 170, "log10_of_arrivals_per_s": 8.6, "log10_of_the_prefactor_per_s": 5.8, "log10_of_the_rate_per_s": {"r²SCAN+rVV10": -0.3, "HSE06+D3(BJ)": 0.4, "rev-vdW-DF2": 3.1, "RPBE+D3(0)": -2.3}, "spread_in_decades": 5.4}, "at_400_C": {"the_gas's_entropy_J_per_mol_K": 187, "log10_of_arrivals_per_s": 8.4, "log10_of_the_prefactor_per_s": 6.0, "log10_of_the_rate_per_s": {"r²SCAN+rVV10": 3.3, "HSE06+D3(BJ)": 3.6, "rev-vdW-DF2": 4.8, "RPBE+D3(0)": 2.4}, "spread_in_decades": 2.4}}, "well_before_the_top": {"height_A": 2.49, "from_the_axis_A": 0.05, "closest_contacts_A": ["Xe to C 3.81", "Xe to C 3.83", "Xe to C 3.83", "Xe to C 3.87", "Xe to C 3.86", "Xe to C 3.88"], "bader_charge_e": 0.01, "largest_move_of_a_sheet_atom_A": 0.02, "cell_moment_muB": 0, "largest_opposed_moments_in_the_atoms'_spheres_muB": {"r²SCAN+rVV10": [0.58, -0.58], "HSE06+D3(BJ)": [0.58, -0.58], "rev-vdW-DF2": [0.52, -0.52], "RPBE+D3(0)": [0.53, -0.53]}}, "top_of_the_path": {"height_A": 0.44, "from_the_axis_A": 0.0, "closest_contacts_A": ["Xe to C 2.97", "Xe to C 2.97", "Xe to C 2.97", "Xe to C 2.97", "Xe to C 2.97", "Xe to C 2.97"], "bader_charge_e": 0.23, "widening_A": {"C": 0.01}, "largest_move_of_a_sheet_atom_A": 0.01, "cell_moment_muB": 0, "largest_opposed_moments_in_the_atoms'_spheres_muB": {"r²SCAN+rVV10": [0.57, -0.57], "HSE06+D3(BJ)": [0.57, -0.57], "rev-vdW-DF2": [0.48, -0.48], "RPBE+D3(0)": [0.49, -0.49]}, "energy_of_deforming_the_sheet_alone_eV": 0.01}, "path": {"about": "In r²SCAN+rVV10 on the quicker settings and the coarser mesh, with the smearing's entropy. Here energies count from the first image, in which the gas is already near the sheet, at about -0.17 eV from the free gas. The images include the saddles that were climbed. The others are only roughly relaxed, on springs, and can lie a few per cent over those. Of two humps that mirror each other only one was climbed.", "images_height_A": [3.0, 2.62, 2.23, 1.85, 1.48, 1.11, 0.73, 0.44, -0.01, -0.4, -0.82, -1.19, -1.55, -1.89, -2.26, -2.66, -3.01], "images_eV": [0.0, -0.02, 0.01, 0.09, 0.23, 0.39, 0.51, 0.54, 0.53, 0.54, 0.49, 0.35, 0.2, 0.09, 0.01, -0.02, 0.0], "saddles": [{"height_A": 0.44, "eV": 0.54}], "other_paths_tops_eV": [0.54]}, "structures": {"about": "Cartesian positions in Å, from r²SCAN+rVV10, of the guest and then of 24 of the sheet's atoms about its way.", "cell": [[14.737, 0.0, 0.0], [-7.368, 12.762, 0.0], [0.0, 0.0, 14.0]], "empty": ["C -1.22 3.55 0.00", "C 0.00 2.92 0.00", "C 2.46 -2.83 0.00", "C 3.69 -3.55 0.00", "C 2.53 -1.46 0.00", "C 2.53 1.46 0.00", "C 3.68 0.71 0.00", "C 1.22 3.55 0.00", "C 2.46 2.83 0.00", "C 3.68 -0.71 0.00", "C -3.69 -3.55 0.00", "C -4.92 -1.42 0.00", "C -4.92 1.42 0.00", "C -3.68 0.71 0.00", "C -1.23 -4.97 0.00", "C -2.46 -2.83 0.00", "C -1.22 -3.55 0.00", "C -3.68 -0.71 0.00", "C -2.53 -1.46 0.00", "C -2.53 1.46 0.00", "C -2.46 2.83 0.00", "C 1.23 -4.97 0.00", "C 0.00 -2.92 0.00", "C 1.22 -3.55 0.00"], "well_before_the_top": ["Xe 0.04 0.02 2.48", "C -1.22 3.55 -0.01", "C 0.00 2.93 -0.02", "C 2.46 -2.83 -0.01", "C 3.69 -3.55 0.00", "C 2.53 -1.46 -0.02", "C 2.53 1.46 -0.01", "C 3.68 0.71 -0.01", "C 1.22 3.55 -0.01", "C 2.46 2.83 -0.01", "C 3.68 -0.71 -0.01", "C -3.69 -3.55 0.00", "C -4.92 -1.42 0.00", "C -4.92 1.42 0.00", "C -3.68 0.71 -0.01", "C -1.23 -4.97 0.00", "C -2.46 -2.83 -0.01", "C -1.22 -3.55 -0.01", "C -3.68 -0.71 -0.01", "C -2.53 -1.46 -0.01", "C -2.53 1.46 -0.02", "C -2.46 2.83 -0.01", "C 1.23 -4.97 0.00", "C 0.00 -2.93 -0.01", "C 1.22 -3.55 -0.01"], "top_of_the_path": ["Xe 0.00 0.00 0.44", "C -1.22 3.55 0.00", "C 0.00 2.94 0.00", "C 2.47 -2.84 0.00", "C 3.69 -3.55 0.00", "C 2.54 -1.47 0.00", "C 2.54 1.47 0.00", "C 3.69 0.72 0.00", "C 1.22 3.55 0.00", "C 2.47 2.84 0.00", "C 3.69 -0.72 0.00", "C -3.70 -3.55 0.00", "C -4.92 -1.42 0.00", "C -4.92 1.42 0.00", "C -3.69 0.72 0.00", "C -1.23 -4.98 0.00", "C -2.47 -2.84 0.00", "C -1.22 -3.55 0.00", "C -3.69 -0.72 0.00", "C -2.55 -1.47 0.00", "C -2.54 1.47 0.00", "C -2.47 2.84 0.00", "C 1.23 -4.98 0.00", "C 0.00 -2.94 0.00", "C 1.22 -3.55 0.00"]}, "run_times": ["r²SCAN+rVV10 relaxations of the perfect sheet's unit in VASP, at eight lattice constants (2 atoms): 292 s on 8 vCPUs (AMD EPYC).", "r²SCAN+rVV10 relaxation in VASP, with any trials of other spin states, 5 runs (66 to 67 atoms): 2,101 to 8,229 s each on 16 vCPUs (AMD EPYC).", "a search for resting places and paths, by the learned potential PET-MAD-S 1.6 (67 atoms): 220 s on 8 vCPUs (AMD EPYC).", "r²SCAN+rVV10 relaxation of one image across its path, in VASP, 60 runs (67 atoms): 606 to 5,939 s each on 16 vCPUs (AMD EPYC, Intel Xeon).", "r²SCAN+rVV10 search for a saddle in VASP, with the guest's vibrations and any trials of other spin states there, 6 runs (67 atoms): 3,441 to 6,609 s each on 16 vCPUs (AMD EPYC, Intel Xeon).", "r²SCAN+rVV10 search for the lowest crossing of two spin states, in VASP, 2 runs (67 atoms): 16,617 to 18,676 s each on 16 vCPUs (AMD EPYC).", "single points in VASP, with any trials of other spin states, by r²SCAN+rVV10, rev-vdW-DF2, RPBE+D3(0), 3 runs (66 to 67 atoms): 6,444 to 14,001 s each on 16 vCPUs (AMD EPYC, Intel Xeon).", "single points in VASP, with any trials of other spin states, by r²SCAN+rVV10, HSE06+D3(BJ), 3 runs (66 to 67 atoms): 2,584 to 3,234 s each on 32 vCPUs (AMD EPYC).", "single points in VASP, with any trials of other spin states, by r²SCAN+rVV10 (66 atoms): 1,317 s on 16 vCPUs (AMD EPYC).", "single points in VASP, with any trials of other spin states, by r²SCAN+rVV10, rev-vdW-DF2, RPBE+D3(0) (1 atoms): 174 s on 8 vCPUs (AMD EPYC).", "single points in VASP, with any trials of other spin states, by r²SCAN+rVV10, HSE06+D3(BJ) (1 atoms): 135 s on 8 vCPUs (AMD EPYC).", "single points in VASP, with any trials of other spin states, by r²SCAN+rVV10 (1 atoms): 55 s on 8 vCPUs (AMD EPYC)."]}